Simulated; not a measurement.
{"formula": "LaMn2B2", "space_group": "I4/mmm", "property": "relaxed structure and formation energy", "method": {"name": "r²SCAN", "program": "dft", "known_error": "On magnetic metals in our tests, it missed measured formation enthalpies by 0.08 eV per atom and volumes by 2% on average. Its competing phases and elements may have used any of our builds. Put on one zero, their energies agreed within 0.13 meV per atom in nine of ten, but about one magnetic run in fifty ended in another state."}, "notes": ["A learned potential took the relaxation's first steps, and DFT finished it. No distortion of lower symmetry was looked for, except any that an order of spins or orbitals brings, so the crystal may be unstable against one.", "The hull is built from a list of measured and predicted phases of these elements, in the same method. Most of those were relaxed by a learned potential and then loosely by DFT, which in a few left the potential's cell as it was.", "In our tests the cohesive energies of 22 transition metals missed by 0.4 eV per atom on average, and a compound carries its elements' errors in proportion.", "The states at the Fermi level are averaged over about 0.1 eV.", "Our list of phases has no other structure of this formula, so none was compared.", "r²SCAN can give a metal moments that are too large, or that the real one lacks, and can choose the wrong order."], "values": {"formation_energy_eV_per_atom": -0.278, "energy_above_hull_meV_per_atom": 96, "cohesive_energy_eV_per_atom": 4.83, "band_gap_eV": 0.0, "states_at_fermi_level_per_eV_per_atom": 0.42, "unenhanced_sommerfeld_coefficient_mJ_per_K2_per_mol_of_atoms": 0.99, "density_g_per_cm3": 6.17, "volume_Å3_per_atom": 14.55, "magnetic_order": "ferromagnetic", "kind_of_order_is_decided_in_this_method": true, "net_moment_μB_per_formula_unit": 4.46, "dimensions_of_bonding": 3, "is_polar": false, "nearest_neighbours_Å": {"Mn–B": 2.08, "La–B": 3.11}, "neighbours": {"La": "8 B at 3.11 Å, 8 Mn at 3.25 Å and 4 La at 3.68 Å [LaB₈ cube; 2 more B at 3.66 Å]", "Mn": "4 B at 2.08 Å, 4 Mn at 2.60 Å and 4 La at 3.25 Å [MnB₄ tetrahedron, angles 103 to 124°]", "B": "4 Mn at 2.08 Å and 4 La at 3.11 Å"}, "lowest_mixture_of_other_formulas": [{"formula": "MnB", "space_group": "Pnma", "share_of_atoms": 0.8, "formation_energy_eV_per_atom": -0.468, "structure_is_from": "the Materials Project"}, {"formula": "La", "share_of_atoms": 0.2}], "energy_above_that_mixture_meV_per_atom": 96}, "structure": {"cell": {"a": 3.682, "c": 10.732}, "sites": [["La", "2a", 0, 0, 0], ["Mn", "4d", 0, 0.5, 0.25], ["B", "4e", 0, 0, 0.3408]], "relaxed_in": "r²SCAN", "before_relaxation": {"source": "a calculated one from the Alexandria database", "space_group": "I4/mmm", "cell": {"a": 3.747, "c": 10.217}, "sites": [["La", "2a", 0, 0, 0], ["Mn", "4d", 0, 0.5, 0.25], ["B", "4e", 0, 0, 0.3312]]}}, "notes_on_the_results": {"notes": ["The formation energy is relative to double hcp La, antiferromagnetic δ-Mn (lower in r²SCAN than its usual form) and α-rhombohedral B.", "The relaxed crystal is itself among the listed phases, one built by analogy with a form of LaCo₂B₂."]}, "run_times": {"relaxation_and_ground_state": ["The learned potential PET-OMat, first guess at the structure, which DFT may not use (5 atoms): 11 s on 4 vCPUs (AMD EPYC).", "r²SCAN single point, 18 runs: from 3 s (5 atoms, 512 k-points, light settings) to 44 s (5 atoms, 1,568 k-points, spin-polarised) on 4 vCPUs, summing to 4.5 min.", "r²SCAN single point, 5 runs (spin-polarised): from 8 s (10 atoms, 288 k-points, light settings) to 28 s (20 atoms, 392 k-points) on 16 vCPUs (Intel Xeon), summing to 83 s.", "r²SCAN relaxation (5 atoms, 512 k-points, spin-polarised, 10 steps): 59 s on 4 vCPUs (Intel Xeon).", "r²SCAN relaxation, 3 runs (spin-polarised): from 12 s (10 atoms, 256 k-points, 6 steps) to 31 s (20 atoms, 392 k-points, 5 steps) on 16 vCPUs, summing to 67 s.", "r²SCAN single point with band energies (5 atoms, 1,568 k-points, bands at 284 k-points, spin-polarised): 17 s on 16 vCPUs (Intel Xeon).", "Together these used 67 vCPU-minutes."]}}